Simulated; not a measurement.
{"formula": "C11H12N4O", "space_group": "C2/c", "property": "Bader charges", "method": {"name": "r²SCAN+rVV10, with Bader's analysis of the density", "program": "our DFT code", "known_error": "In our tests on over 100 crystals, our DFT code's and VASP's mean charges of an element differed by 0.01 e in the median, and by about 0.3 e at most, in perchlorates, where our DFT code's match a calculation with all the electrons."}, "notes": ["Sites are numbered by element in the order of the structure's list, and are given only where an element's atoms differ by 0.05 e or more.", "A Bader charge is not an oxidation state: in a salt it's usually smaller, and in an alloy it also counts how the atoms share the space.", "Our own script averages the atoms' charges, and gives any maximum of the density on a bond between two like atoms of a non-metal or metalloid to those atoms.", "The remaining notes are on the crystal's structure and ground state.", "In a crystal of molecules, the gap in r²SCAN+rVV10 was typically 35 to 45% narrower than by G₀W₀ in our tests."], "structure": {"cell": {"a": 14.342, "b": 4.549, "c": 15.879, "beta": 108.52}, "sites": [["C", "4e", 0, -0.0197, 0.25], ["C", "8f", 0.095, 0.2943, 0.0087], ["C", "8f", 0.139, 0.5008, 0.4688], ["C", "8f", 0.2103, 0.363, 0.1437], ["C", "8f", 0.2245, 0.3577, 0.5197], ["C", "8f", 0.2402, 0.0699, 0.39], ["H", "8f", 0.0293, 0.1803, 0.969], ["H", "8f", 0.0483, 0.3957, 0.7062], ["H", "8f", 0.0799, 0.0568, 0.6656], ["H", "8f", 0.1055, 0.4571, 0.3986], ["H", "8f", 0.1743, 0.1695, 0.3455], ["H", "8f", 0.2379, 0.3041, 0.2136], ["O", "4e", 0, 0.2565, 0.25], ["N", "8f", 0.0515, 0.1727, 0.7069], ["N", "8f", 0.129, 0.2241, 0.0947]], "relaxed_in": "r²SCAN+rVV10", "starting_structure": "a measured one from the Crystallography Open Database"}, "values": {"mean_charges_e": {"C": 0.37, "H": 0.21, "O": -1.31, "N": -1.33}, "charges_of_unlike_sites_e": {"C1": 2.01, "C2": 0.56, "C3": -0.03, "C4": 0.54, "C5": 0.0, "C6": -0.03, "H1": 0.07, "H2": 0.49, "H3": 0.49, "H4": 0.09, "H5": 0.09, "H6": 0.06}, "mean_basin_volumes_Å3": {"C": 9.6, "H": 5.0, "O": 16.8, "N": 16.1}}, "ground_state": {"method": "r²SCAN+rVV10", "program": "our DFT code", "energy_above_hull_meV_per_atom": 155, "magnetic_order": "none"}, "notes_on_the_results": {"notes": ["The remaining notes are on the crystal's structure and ground state.", "Its volume ends 7% smaller than in the measured structure from which it began. The calculation leaves out thermal and zero-point expansion."]}, "run_times": {"this_property": ["Our DFT code, r²SCAN+rVV10 single point with Bader charges (56 atoms, 108 k-points): 14 s on 16 vCPUs (AMD EPYC)."]}}